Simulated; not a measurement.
{"formula": "La4PTe2S", "space_group": "P2/m", "property": "surface energy and work function", "of": {"face": "(0 0 1)", "termination": "half a plane of Te, with 2 La at 2.11 Å beneath it as cut"}, "method": {"name": "r²SCAN+rVV10 on a slab", "program": "dft", "known_error": "In our r²SCAN tests, work functions were 0.2 eV too low on average and up to 0.7 (37 faces of 16 crystals), and five elements' mean surface energies within 21% of measurement; compounds' are untested."}, "notes": ["The surface stress is rough: in our test on one face of a metal, it went from 0.8 to 1.9 N/m with the mesh and the thickness.", "The cut leaves half of one plane on each side, and a face that ends in a whole plane can have very different values.", "The cut breaks 18.5 La–Te (3.26 to 3.29 Å) bonds per nm², for the two new faces together.", "The slab is bare and stoichiometric. A learned potential (PET-OMat) chose its cut and starting positions, from which r²SCAN+rVV10 relaxed it. A reconstruction may have been missed, and no other thickness was tried.", "The values leave out spin–orbit coupling."], "structure": {"cell": {"a": 7.489, "b": 4.329, "c": 7.793, "beta": 108.76}, "sites": [["La", "2m", 0.2593, 0, 0.7861], ["La", "2n", 0.2359, 0.5, 0.2143], ["P", "1a", 0, 0, 0], ["Te", "1f", 0, 0.5, 0.5], ["Te", "1g", 0.5, 0, 0.5], ["S", "1e", 0.5, 0.5, 0]], "relaxed_in": "r²SCAN+rVV10", "starting_structure": "a calculated one from the Alexandria database", "slab": {"atoms": 32, "thickness_A": 14.8, "surface_cell": {"a": 7.49, "b": 8.66, "gamma": 90.0}}}, "values": {"surface_energy_J_per_m2": 1.16, "work_function_eV": 4.56, "tensile_surface_stress_averaged_over_directions_N_per_m": 0.7, "outer_atoms_move_out_from_slab_middle_A": {"Te": -0.08}}, "ground_state": {"method": "r²SCAN+rVV10", "program": "dft", "energy_above_hull_meV_per_atom": 0, "magnetic_order": "none"}, "run_times": {"this_property": ["The learned potential PET-OMat, first guess at the structure, which DFT may not use (8 atoms): 11 s on 4 vCPUs (AMD EPYC).", "The learned potential PET-OMat, screening and relaxations of candidate slabs, 3 runs (at most 112 atoms): from 38 s (1 face) to 2.5 min (13 faces) on 16 vCPUs (AMD EPYC), summing to 4.0 min.", "r²SCAN+rVV10 relaxation in a fixed cell, 3 runs (cell with vacuum): from 84 s to 2.5 min (both of those: 32 atoms, 25 k-points, 5 steps) on 16 vCPUs (Intel Xeon), summing to 5.3 min.", "r²SCAN+rVV10 single point, 6 runs: from 27 s (8 atoms, 1,001 k-points) to 86 s (32 atoms, 49 k-points, cell with vacuum) on 16 vCPUs (Intel Xeon), summing to 6.6 min.", "Together these used 4.2 vCPU-hours.", "These runs were for 3 cuts of its faces together."]}}